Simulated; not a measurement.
{"subject": "Diffusion of one Ru adatom on two layers of pseudomorphic Nb on Mo(110)", "series": ["Adatoms on two layers of pseudomorphic Nb on Mo(110), in which the adatom changes", "Ru adatoms on Mo(110), with a pseudomorphic cap beneath them, in which the cap changes"], "substrate": "The cell has Mo₄₈Nb₃₂ and one adatom, in 10.89 × 10.89 Å at 109°, and is 24.4 Å high. It was cut from the bcc crystal (a = 3.143 Å in r²SCAN+rVV10), with close-packed rows along x, and its lowest 32 atoms are held. The added element's arrangement is a chosen model, begun on the sites that continue the metal's own stacking, and wasn't compared with others, such as mixed, clustered or misfitted ones. The clean slab was relaxed in each semilocal method, also from one random shake, which found nothing lower by over 0.02 eV. No other reconstruction was tried, whatever the real face does.", "method": {"r²SCAN+rVV10": "Plane-wave PAW in the DFT code, with a cutoff of 450 eV (the middle of a smooth one), 3 × 3 k-points centred on Γ, Gaussian smearing of 0.15 eV extrapolated to zero, and a dipole correction. Sites and saddles were run without spin, unless a test of each found a lower magnetic state. Each site and saddle is converged to 0.03 eV/Å on DFT's own forces, and each saddle's DFT curvature along its path is negative or nearly zero, unless a doubt says otherwise. Forces had an SCF tolerance of 1e-6 eV an atom, which is looser than the default. Each energy had the default, and the program's search for lower electronic states.", "PBEsol": "Converged in the same way at its own lattice constant (-0.4%), with a cutoff of 420 eV. Its points began at r²SCAN+rVV10's, and it had no search of its own for other sites or paths.", "RPBE": "Converged in the same way at its own lattice constant (+1.0%), with a cutoff of 420 eV. Its points began at r²SCAN+rVV10's, and it had no search of its own for other sites or paths.", "search": "The learned potential PET-MAD-S v1.6.0 and then PET-OMAD-S v1.0.0, corrected to this case's 10 r²SCAN+rVV10 points, proposed the structures. From 6 unlike places it found 1 site and traced 2 paths between sites, and 2 exchanges with one surface atom, of which DFT followed the lowest if it came within about 0.6 eV of the hops. Every energy here is DFT's, but which sites a saddle joins, and the stability of each point in other directions, rest on that corrected potential. An exchange that DFT didn't follow can still end far below the adatom's lowest site.", "left_out": "The energies have no zero-point or thermal part, and no spin–orbit coupling. The cell is neutral, and the surface has no defects but those named."}, "known_errors": ["No measurement on a strained, capped, alloyed or partly covered metal was compared. Against 87 measured barriers on flat faces, mostly of metals, r²SCAN+rVV10's median error is 26% (0.08 eV), more often too high than too low, which misses our mark of 20%. Between cases that share an adatom or a substrate and differ by over 0.1 eV, it has the right order in 169 of 186 pairs, with a mean error of 47% of the mean difference. The measurements have errors too, and those of different laboratories sometimes differ severalfold. On the 67 that all three have, the median errors are 25% in r²SCAN+rVV10, 26% in PBEsol and 19% in RPBE.", "Against 26 measured adsorption energies of metal atoms, nearly all on metals, r²SCAN+rVV10's median error is 26% (0.53 eV; always guessing the measured median gives 15%), and it binds too strongly in 21. That misses our mark of 10%.", "A harder search from other starts, begun on another potential, was made for 24 random cases of this sort. It changed none of 31 barriers by over 0.03 eV, and 2 more had a value in only one of the searches. Rearranged structures are only met by chance, and it met one over 0.1 eV below the usual search's lowest in 1 of those cases. In one its lowest site was 1.6 eV (20%) higher.", "In 15 random cases on flat metals, two more layers with a finer k-mesh and more vacuum changed barriers by a mean of 0.01 eV (2% of their mean size) and at most 0.03 eV, and adsorption energies by a mean of 0.04 eV (1% or less of their mean size) and at most 0.14 eV. In 1 case the larger cell gave no barrier. In one more the two cells' lowest sites were unlike structures, 2.8 eV apart.", "In 11 random cases on flat metals, a wider cell changed barriers by a mean of 0.01 eV (3% of their mean size) and at most 0.07 eV, and adsorption energies by a mean of 0.04 eV (1% of their mean size) and at most 0.11 eV. In one more the two cells' lowest sites were unlike structures, 1.1 eV apart."], "meanings": "An adsorption energy is from the clean slab and the free atom, and is negative where the atom binds. A barrier for hopping is the highest saddle on the lowest route that was found from the adatom's lowest site to a copy of it, less that site's energy. A structure counts as rearranged, and not as a site, if an atom of the slab has left its place, or if the adatom lies over 2 Å below where it would touch the slab from above (by covalent radii).", "energies_eV": {"barrier for hopping, in the easiest direction": {"r²SCAN+rVV10": 0.407, "PBEsol": 0.444, "RPBE": 0.411}, "adsorption energy": {"r²SCAN+rVV10": -5.887, "PBEsol": -6.832, "RPBE": -5.501}}, "agreement_between_methods": ["The barrier for hopping spans 0.037 eV among these 3 methods, or 9% of their mean size.", "The adsorption energy spans 1.331 eV among these 3 methods, or 22% of their mean size.", "They agree on the sign of each energy that more than one of them gives."], "rates_per_second": {"about": "At 25, 100, 250 and 400 °C, for crossing one copy of that saddle from the site that its barrier counts from, by transition-state theory with no tunnelling or recrossing. Every method takes r²SCAN+rVV10's prefactors, which treat the adatom alone, on a held slab, as a quantum harmonic oscillator. The prefactors haven't been checked against measurements, and an error of 0.1 eV in a barrier changes a rate 49-fold at 25 °C and 5.6-fold at 400 °C.", "hopping, in the easiest direction": {"prefactor": "1.4e12, 1.4e12, 1.4e12, 1.4e12 (from vibrations of 1.4, 3.7 and 6.6 THz at the site, and 3.6 and 6.7 THz across the saddle)", "r²SCAN+rVV10": "1.9e5, 4.6e6, 1.7e8, 1.3e9", "PBEsol": "4.5e4, 1.5e6, 7.6e7, 6.8e8", "RPBE": "1.6e5, 4.1e6, 1.6e8, 1.2e9", "fastest_over_slowest": "4.2, 3.2, 2.3, 1.9"}}, "routes_in_r²SCAN+rVV10": {"barrier for hopping, in the easiest direction": "Routes of this height span the whole plane. On the corrected potential one of them has 1 move, of 2.7 Å, and advances by (0.9, -2.6) Å."}, "sites_and_saddles_in_r²SCAN+rVV10": {"lowest site": {"place": "a long bridge (the lattice's own site)", "nearest_neighbours_A": "2 Nb at 2.40, 2 Nb at 2.80", "height_over_the_clean_slab's_outermost_atom_A": 1.75, "most_displaced_atom_of_the_slab": "Nb, by 0.08 Å", "adatom's_Bader_charge_e": -0.88, "adatom's_Hirshfeld_moment_muB": 0.0, "change_in_the_work_function_eV": -0.21, "atoms_around_the_adatom_A": "Ru 0.00 0.00 0.00; Nb 0.92 1.30 -1.79; Nb -0.92 -1.30 -1.79; Nb 1.83 -1.29 -1.68; Nb -1.83 1.29 -1.68; Nb 0.00 0.00 -4.18"}, "saddle of the hop": {"energy_over_the_lowest_site_eV": 0.407, "place": "a short bridge", "nearest_neighbours_A": "2 Nb at 2.35", "height_over_the_clean_slab's_outermost_atom_A": 1.77, "most_displaced_atom_of_the_slab": "Nb, by 0.13 Å", "adatom's_Bader_charge_e": -0.84, "adatom's_Hirshfeld_moment_muB": 0.0, "change_in_the_work_function_eV": -0.19, "adatom's_rough_share_of_the_motion_along_the_path": 0.95, "atoms_around_the_adatom_A": "Ru 0.00 0.00 0.00; Nb -0.49 1.38 -1.84; Nb 0.50 -1.38 -1.84; Nb -2.21 -1.24 -1.69; Nb 2.22 1.24 -1.69; Nb -3.24 1.34 -1.74; Nb 3.25 -1.34 -1.74"}}, "clean_surface": {"work_function_eV": {"r²SCAN+rVV10": 4.85, "PBEsol": 4.76, "RPBE": 4.51}, "top_layer's_d_band_centre_from_the_Fermi_level_eV": {"r²SCAN+rVV10": {"Nb": 0.97}}}, "free_atom": {"moment_muB": {"r²SCAN+rVV10": 4.0, "PBEsol": 4.0, "RPBE": 4.0}}, "run_times": ["r²SCAN+rVV10 relaxation of a bulk metal in the DFT code (1 atoms): 9 s on 8 vCPUs (AMD EPYC).", "r²SCAN+rVV10 relaxation of a clean slab (80 atoms): 696 s on 16 vCPUs (AMD EPYC).", "search for sites and paths on the learned potential PET-MAD-S v1.6.0 (81 atoms): 279 s on 8 vCPUs (AMD EPYC).", "r²SCAN+rVV10 single points that steer the search in the DFT code, 2 runs (81 atoms): 311 to 361 s each on 16 vCPUs (AMD EPYC).", "search for sites and paths on the learned potential PET-OMAD-S v1.0.0, corrected to the DFT points so far, 4 runs (81 atoms): 62 to 304 s each on 8 vCPUs (AMD EPYC, Intel Xeon).", "r²SCAN+rVV10 points that settle a minimum, and its search for lower states, in the DFT code (81 atoms): 643 s on 16 vCPUs (AMD EPYC).", "r²SCAN+rVV10 points that settle a saddle, and its search for lower states, in the DFT code (81 atoms): 875 s on 16 vCPUs (AMD EPYC).", "r²SCAN+rVV10 single point of a clean slab, with the search for lower states, in the DFT code (80 atoms): 471 s on 16 vCPUs (AMD EPYC).", "r²SCAN+rVV10 states of a free atom in the DFT code (1 atoms): 40 s on 8 vCPUs (AMD EPYC).", "r²SCAN+rVV10 single points for the adatom's vibrations in the DFT code, 2 runs (81 atoms): 241 s each on 16 vCPUs (AMD EPYC).", "PBEsol relaxation of a bulk metal in the DFT code (1 atoms): 7 s on 8 vCPUs (AMD EPYC).", "PBEsol relaxation of a clean slab, 2 runs (80 atoms): 24 to 257 s each on 16 vCPUs (AMD EPYC).", "PBEsol single point of a clean slab, with the search for lower states, in the DFT code (80 atoms): 230 s on 16 vCPUs (AMD EPYC).", "PBEsol states of a free atom in the DFT code (1 atoms): 14 s on 8 vCPUs (AMD EPYC).", "PBEsol points that settle a minimum, and its search for lower states, in the DFT code (81 atoms): 273 s on 16 vCPUs (AMD EPYC).", "PBEsol points that settle a saddle, and its search for lower states, in the DFT code (81 atoms): 279 s on 16 vCPUs (AMD EPYC).", "RPBE relaxation of a bulk metal in the DFT code (1 atoms): 7 s on 8 vCPUs (AMD EPYC).", "RPBE relaxation of a clean slab, 2 runs (80 atoms): 29 to 283 s each on 16 vCPUs (AMD EPYC).", "RPBE single point of a clean slab, with the search for lower states, in the DFT code (80 atoms): 244 s on 16 vCPUs (AMD EPYC).", "RPBE states of a free atom in the DFT code (1 atoms): 16 s on 8 vCPUs (AMD EPYC).", "RPBE points that settle a minimum, and its search for lower states, in the DFT code (81 atoms): 270 s on 16 vCPUs (AMD EPYC).", "RPBE points that settle a saddle, and its search for lower states, in the DFT code (81 atoms): 406 s on 16 vCPUs (AMD EPYC)."]}